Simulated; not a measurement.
{"formula": "C4H14N2O10Te2V2", "space_group": "P2_1/c", "property": "spin–orbit splittings at the band edges", "method": {"name": "r²SCAN with spin–orbit coupling", "program": "dft", "known_error": "In our tests on 11 semiconductors with no atom heavier than tellurium, r²SCAN's split-off energies were typically 5% under the measured ones (in Carrier and Wei, arXiv:cond-mat/0403409), while its gaps are usually too narrow, and its spin splittings have had only one test against measurement (Sakano et al., arXiv:1205.3005)."}, "notes": ["The bands, and so the gap, were made self-consistent with spin–orbit coupling, with no atom moved.", "The crystal has an inversion, which with time reversal keeps every level twofold, so no band's spins are split.", "Coordinates of k are in the reciprocal axes of the conventional cell.", "The remaining notes are on the crystal's structure and ground state.", "Another structure of this formula may hold other molecules, as an isomer does, and then isn't a form of the same compound.", "In our tests on oxides, the gap in r²SCAN with a U missed measured ones by 0.5 eV on average, and was about as often too wide as too narrow."], "caution": "The crystal's structure or ground state is in some doubt; see the notes after the results.", "values": {"r²SCAN_gap_without_the_coupling_eV": 3.21, "r²SCAN_gap_with_the_coupling_eV": 3.2, "valence_top_at": "zone-boundary point k = (0.5, 0, 0)", "conduction_bottom_at": "near k = (0.29, 0.5, −0.12)", "valence_spin_splitting_meV": 0, "valence_spin_splitting_coefficient_α_eV_Å": 0, "conduction_spin_splitting_meV": 0, "conduction_spin_splitting_coefficient_α_eV_Å": 0}, "structure": {"cell": {"a": 12.424, "b": 5.151, "c": 11.207, "beta": 114.63}, "sites": [["N", "4e", 0.181, 0.2418, 0.4823], ["H", "4e", 0.0032, 0.1358, 0.3726], ["H", "4e", 0.063, 0.1389, 0.7966], ["H", "4e", 0.063, 0.703, 0.4522], ["H", "4e", 0.0794, 0.0771, 0.1421], ["H", "4e", 0.182, 0.1407, 0.5629], ["H", "4e", 0.2227, 0.1325, 0.4362], ["H", "4e", 0.2311, 0.0925, 1.019], ["V", "4e", 0.3108, 0.6656, 0.2799], ["C", "4e", 0.0068, 0.5306, 0.437], ["C", "4e", 0.0579, 0.1912, 0.8882], ["O", "4e", 0.1878, 0.5017, 0.2098], ["O", "4e", 0.2925, 0.5689, 0.8523], ["O", "4e", 0.3134, 0.6828, 0.624], ["O", "4e", 0.3815, 0.022, 0.9486], ["O", "4e", 0.462, 0.532, 0.2812], ["Te", "4e", 0.4516, 0.7214, 0.5917]], "relaxed_in": "r²SCAN+U+rVV10 (U = 1 eV on V)", "starting_structure": "a measured one from the Crystallography Open Database"}, "ground_state": {"method": "r²SCAN+U+rVV10", "program": "dft", "energy_above_hull_meV_per_atom": 175, "magnetic_order": "none"}, "notes_on_the_results": {"notes": ["Without the coupling, neither edge is a threefold level that lies clear of the other bands, so no split-off energy is given.", "The remaining notes are on the crystal's structure and ground state.", "Another structure of this formula, a measured one (COD 4315628) in space group P-1, lies 5 meV per atom below the crystal."]}, "run_times": {"this_property": ["r²SCAN single point, 2 runs (68 atoms): 6 s (16 k-points) and 13 s (60 k-points) on 16 vCPUs (AMD EPYC).", "r²SCAN single point with band energies, 2 runs (68 atoms, 16 k-points): 15 s (bands at 22 k-points) and 17 s (bands at 47 k-points) on 16 vCPUs (AMD EPYC).", "r²SCAN+SOC single point with band energies (68 atoms, 16 k-points, with a search for the band edges over many further k-points): 33 s on 16 vCPUs (AMD EPYC).", "Together these used 22 vCPU-minutes."]}}